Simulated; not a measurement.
{"formula": "ZrTe6Cl6", "space_group": "Pbcm", "property": "refractive index and optical absorption", "method": {"name": "r²SCAN+rVV10 by independent particles, moved to HSE06's gap, without excitons, local fields, phonons or spin–orbit coupling", "program": "dft", "known_error": "In our tests on 54 crystals with direct gaps over 1.2 eV, it missed the refractive index measured below the gap by 3% on average, while Abbe numbers were about a quarter too high, and absorption near the edge was often only half the measured."}, "notes": ["Local fields would lower the index and the absorption most for light polarised perpendicular to its chains. If p, d or f levels of Te form a band edge, spin–orbit coupling mixes them, which can brighten a weak or forbidden transition, though not one that parity forbids.", "The onsets share the error of HSE06's gap. In our tests on 150 semiconductors to which it gave 1 to 4 eV, HSE06 missed the measured gap by 0.3 eV on average, and was up to about 1 eV too narrow in ionic ones.", "The remaining notes are on the crystal's structure and ground state.", "The gap in r²SCAN+rVV10 is typically 20 to 30% too narrow, by our tests."], "caution": "Some of these results are doubtful; see the notes after them.", "values": {"refractive_index_at_long_wavelengths": 2.77, "electronic_permittivity": 7.65, "refractive_index_at_589_nm": 3.05, "refractive_index_at_589_nm_by_polarisation": {"along a": 3.08, "along b": 2.95, "along c": 3.4}, "birefringence_at_long_wavelengths": 0.444, "birefringence_at_589_nm": 0.452, "abbe_number": null, "onset_of_direct_absorption_at_1_per_μm_eV": 1.92, "onset_above_band_gap_eV": 0.08, "onset_of_direct_absorption_at_10_per_μm_eV": 1.98, "direct_absorption_at_589_nm_per_μm": 17, "efficiency_of_an_ideal_solar_cell_0.5_μm_thick_by_direct_absorption_percent": 23.5}, "structure": {"cell": {"a": 10.952, "b": 10.947, "c": 13.171}, "sites": [["Zr", "4d", 0.2372, 0.2017, 0.25], ["Te", "4c", 0.5167, 0.25, 0], ["Te", "4d", 0.2296, 0.7636, 0.25], ["Te", "8e", 0.1138, 0.6297, 0.5251], ["Te", "8e", 0.3203, 0.5988, 0.1011], ["Cl", "4d", 0.0668, 0.0566, 0.25], ["Cl", "4d", 0.4135, 0.3379, 0.25], ["Cl", "8e", 0.1428, 0.1695, 0.6173], ["Cl", "8e", 0.3426, 0.0739, 0.1187]], "relaxed_in": "r²SCAN+rVV10", "starting_structure": "a measured one from the Crystallography Open Database"}, "ground_state": {"method": "r²SCAN+rVV10", "program": "dft", "energy_above_hull_meV_per_atom": 0, "magnetic_order": "none"}, "notes_on_the_results": {"notes": ["Every transition is moved up by 0.52 eV, which makes the least direct gap 1.87 eV, as in HSE06. The band gap in HSE06 is 1.84 eV, and without phonons nothing is absorbed between the two.", "The transition across r²SCAN+rVV10's least direct gap, at Γ, is forbidden or nearly so: its Kane energy 2|p|²/m is under 0.01 eV. The first transition at that point whose mean Kane energy is 1 eV or more lies 0.27 eV higher.", "The polarisations' onsets lie close together: their spread, from where one reaches 1 per μm to where all do, is 0.04 eV.", "Up to 9 eV, the mean ε₂, smoothed by 0.1 eV, has a peak of 10 at 4.4 eV.", "Light of 589 nm lies above the direct gap, so the index there is the real part of a complex one, which we haven't tested and which can change fast with the wavelength. The mean index doesn't rise from 656 nm to 486, where it is 3.49 and 2.85, so it has no Abbe number.", "Sunlight (AM1.5G) offers 18.4 mA/cm² above the band gap of 1.84 eV, of which a film 500 nm thick on a mirror, with no reflection at its front, absorbs 16.6. With only the radiative loss of a perfect absorber with that gap, a film's efficiency would be 23.5%.", "Spin–orbit coupling, which is left out, narrows the least direct gap by 0.11 eV, and may move the onsets by as much."]}, "run_times": {"this_property": ["HSE06 single point with band energies (52 atoms, 4 k-points, bands at 1 k-point): 55 s on 32 vCPUs (Intel Xeon).", "r²SCAN+rVV10 single point with independent-particle optics (52 atoms, 3×3×3 k-mesh, 594 bands, k·p interpolation between the k-points): 3.6 min on 16 vCPUs (Intel Xeon).", "r²SCAN+rVV10 single point with independent-particle optics (52 atoms, 3×3×3 k-mesh, 1 k-point for the optics, 101 empty bands): 1.7 min on 16 vCPUs (Intel Xeon).", "Together these used 1.9 vCPU-hours."]}}